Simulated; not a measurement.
{"formula": "Cs4PbSn3Cl12", "space_group": "Im-3m", "property": "Bader charges", "method": {"name": "r²SCAN+rVV10, with Bader's analysis of the density", "program": "our DFT code", "known_error": "In our tests on over 100 crystals, our DFT code's and VASP's mean charges of an element differed by 0.01 e in the median, and by about 0.3 e at most, in perchlorates, where our DFT code's match a calculation with all the electrons."}, "notes": ["A Bader charge is not an oxidation state: in a salt it's usually smaller, and in an alloy it also counts how the atoms share the space.", "Our own script averages the atoms' charges, and gives any maximum of the density on a bond between two like atoms of a non-metal or metalloid to those atoms.", "The values leave out spin–orbit coupling.", "The remaining notes are on the crystal's structure and ground state.", "Without spin–orbit coupling, the gap in r²SCAN+rVV10 of a compound of Pb, Bi or Po can be far wider than the real one, as it is in PbTe and Bi₂Te₃.", "With spin–orbit coupling a gap in r²SCAN+rVV10 is usually too narrow, so it needn't be nearer the real one than the gap without."], "structure": {"cell": {"a": 11.097}, "sites": [["Cs", "8c", 0.25, 0.25, 0.25], ["Pb", "2a", 0, 0, 0], ["Sn", "6b", 0, 0.5, 0.5], ["Cl", "12d", 0.25, 0, 0.5], ["Cl", "12e", 0.2529, 0, 0]], "relaxed_in": "r²SCAN+rVV10", "starting_structure": "a calculated one from the Alexandria database"}, "values": {"mean_charges_e": {"Cs": 0.9, "Pb": 1.29, "Sn": 1.34, "Cl": -0.74}, "mean_basin_volumes_Å3": {"Cs": 42.4, "Pb": 22.6, "Sn": 20.7, "Cl": 35.3}}, "ground_state": {"method": "r²SCAN+rVV10", "program": "our DFT code", "energy_above_hull_meV_per_atom": 28, "magnetic_order": "none"}, "run_times": {"this_property": ["Our DFT code, r²SCAN+rVV10 single point with Bader charges (20 atoms, 4×4×4 k-mesh): 74 s on 4 vCPUs (Intel Xeon)."]}}